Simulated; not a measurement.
{"material": "amorphous SiO₂/largely crystalline HfO₂ with an oxide layer of Ho, at 3.6×10¹⁴ cations/cm²", "family": "thinner and thicker dipole layers between amorphous silica and largely crystalline hafnia", "design": {"dopant": "Ho", "codopant": null, "share": 50, "cations": 4}, "added_cations_1e14_per_cm2": {"Ho": 3.63}, "method": "Learned potentials made this structure. NEP89 quenched the two films, and PET-MAD relaxed them, and then, with every mass set to 25 u, melted the middle of the stack at 5000 K, held it at 3200 K for 4.5 ps, cooled it to 1400 K in 9 ps and then to 100 K, and relaxed it. r²SCAN in our DFT code at 500 eV (PAW, Γ point, dipole correction) then relaxed it for up to 12 steps, towards 0.12 eV/Å. Atoms tagged 0 stayed where the potentials put them, and those tagged 2 moved as one body. The undoped stacks' and crystalline oxides' values were calculated beforehand in our DFT code, with the same PAW files. A threshold shift is the vacuum step of a blank, which is the same stack with a layer of HfO₂, less this stack's. The learned potential is poor for open 4f shells, so it melted Y in place of Ho, and only the DFT relaxation tells the two apart. There Ho is trivalent, with its 4f electrons held in the core, so their levels are left out of the gap. The blank's layer has as many cations as this one. What HSE06 adds to the blank is taken from a blank with eight. No cell was tested for whether bonds still join the silica to the hafnia.", "check_against_measurements": "At this dose the method failed its check. With La, Al and Y, mean shifts from the blank were 0.165 V off, where predicting no shift gives 0.166, though the three came out in the measured order. From the stack with no layer, which wasn't the check's zero, they were 0.05 V off. The measured values were interpolated or scaled from other doses, and the other elements and quantities are unchecked at this one. No measured shift was compared for Ho.", "limits": "There is no silicon channel, gate metal or fixed charge, and the layer was put at the interface by hand. The potentials have no explicit long-range electrostatics. PET-MAD's energies favour large dipoles more than r²SCAN's do, so it probably exaggerates differences between layers. The slab's free faces can set its gap. The melt's height is fixed by an assumed volume for each oxide, which the added thickness mostly repeats.", "note": "This is one small glass. Its step scatters from glass to glass by 0.6 to 1.2 V, depending on the layer, so only the mean of many is a prediction. A state's shares are as our DFT code divides it among the atoms, and another division would give other shares.", "caution": "Some of these results are doubtful; see the notes after them.", "zero_of_the_shifts": "The blank only adds HfO₂ to HfO₂, which should shift nothing, yet its vacuum step lies 0.21 ± 0.05 V from that of the stack with no layer, for an unknown cause. So the zero of these shifts is unsure by about that much, and those from the blank were mostly more negative than the measured ones. This layer's mean shift is negative from the blank and positive from the stack with no layer, so the calculation doesn't show which way it moves a threshold.", "threshold_shift_of_all_cells_V": {"mean": -0.063, "standard_error": 0.062, "cells": 128, "mean_from_the_stack_with_no_layer": 0.15}, "r2SCAN": {"vacuum_step_hafnia_less_silica_eV": -1.298, "slab_gap_eV": 4.133, "highest_filled_state_shares": {"O": 0.95, "Si": 0.01, "Hf": 0.03, "Ho": 0.01}, "lowest_empty_state_shares": {"O": 0.39, "Si": 0.0, "Hf": 0.61, "Ho": 0.0}, "threshold_shift_V": 0.638, "largest_force_left_eV_per_angstrom": 0.118, "dopants": {"Ho": {"effective_coordination_number": 5.1, "oxygen_bond_angstrom": 2.233, "share_of_its_oxygens_on_Si": 0.47, "share_of_its_oxygens_on_Hf": 0.74}}, "Si_O_Si_bridges": 43, "oxygens_on_one_Si": 10, "O_O_bonds": 0}, "structure_from_the_learned_potentials": {"cell_angstrom": [10.5, 10.5, 28.0], "elements": "O O Si O O Si O O O O Si Si O Si O O Si Si Si O Si O O O Si Si O O O O Si Si O O O O Si O O O O O Si O Si Si O Si O O O O Si O O O O O O O O Si O Si Si Si O O Si O O O O O Hf O O O O O O Hf Hf Hf Hf O Hf Hf O O O O O O O Hf O Hf O O O O O O Hf O Hf Hf O O Hf O Hf O O O O O Hf Hf Hf O O Hf O O O Hf O O O Hf Hf O O Hf O O O O Hf Hf O O Ho O Ho O O Ho Ho O O O", "tags": "1001110011011110011100101001010001101000000101000011000101100111111101012112212121111221111122222121122112221122212211111111222211122122121122221111111111", "positions_angstrom": [[6.167, 7.819, 14.115], [4.109, 6.675, 7.479], [1.584, 4.051, 8.002], [8.533, 3.878, 12.407], [6.165, 9.688, 12.346], [0.541, 7.173, 11.757], [2.352, 7.379, 5.726], [8.678, 5.124, 7.619], [3.593, 1.967, 10.32], [8.232, 3.742, 9.566], [1.629, 8.667, 6.446], [5.377, 9.18, 13.683], [10.138, 2.377, 15.215], [2.161, 8.401, 9.601], [0.671, 8.001, 13.164], [1.655, 8.47, 8.072], [7.398, 9.168, 8.535], [0.212, 1.703, 13.815], [6.654, 10.495, 11.054], [1.71, 6.029, 11.869], [3.836, 0.393, 6.304], [2.869, 3.189, 7.534], [0.609, 0.12, 13.917], [0.127, 3.354, 7.838], [2.536, 5.547, 10.522], [7.943, 5.652, 6.255], [7.91, 9.407, 5.435], [0.855, 8.232, 10.574], [6.96, 10.434, 7.615], [9.436, 1.571, 12.823], [5.672, 6.67, 7.898], [6.789, 10.482, 5.994], [5.194, 10.15, 5.754], [2.96, 9.787, 9.916], [1.373, 2.665, 13.325], [5.534, 3.272, 6.66], [8.008, 2.286, 12.712], [0.074, 8.82, 5.958], [6.182, 8.06, 8.594], [6.534, 6.389, 6.567], [7.602, 4.289, 5.383], [2.514, 9.981, 6.052], [3.943, 3.288, 6.304], [5.416, 0.219, 10.058], [9.007, 8.393, 6.161], [0.047, 9.141, 14.208], [3.984, 0.674, 7.909], [2.973, 6.073, 6.473], [8.116, 2.613, 7.286], [3.692, 1.853, 5.55], [9.7, 6.327, 11.444], [1.66, 4.568, 9.557], [9.042, 3.619, 8.133], [3.614, 4.779, 5.65], [7.008, 1.477, 5.35], [3.725, 4.632, 11.049], [8.846, 6.849, 5.608], [2.971, 6.987, 9.86], [6.847, 9.356, 18.714], [8.65, 8.45, 7.759], [5.913, 5.393, 8.867], [3.94, 0.559, 9.543], [7.242, 1.413, 11.599], [8.439, 5.507, 12.061], [4.365, 3.128, 11.239], [6.791, 4.521, 9.939], [5.492, 10.184, 14.955], [5.837, 3.372, 10.547], [7.038, 2.917, 6.12], [7.697, 9.681, 10.061], [1.665, 5.462, 7.224], [4.345, 2.869, 12.824], [0.546, 5.856, 22.644], [0.905, 8.747, 15.547], [10.398, 5.817, 17.255], [8.186, 7.598, 20.635], [5.466, 0.602, 20.83], [9.925, 0.565, 17.225], [8.23, 2.346, 22.59], [1.164, 7.272, 17.79], [0.54, 2.356, 22.649], [0.104, 9.16, 17.41], [2.966, 7.73, 18.451], [7.755, 7.524, 18.535], [5.208, 5.828, 16.555], [0.539, 9.359, 22.65], [6.938, 4.097, 22.217], [5.546, 9.491, 17.076], [9.364, 2.385, 18.991], [8.991, 8.876, 14.411], [3.84, 8.771, 13.427], [6.639, 5.717, 18.414], [8.186, 4.095, 20.632], [8.23, 9.342, 22.596], [5.465, 4.102, 20.827], [1.688, 7.608, 22.221], [0.216, 0.604, 20.833], [0.249, 2.57, 17.208], [2.936, 7.613, 20.634], [4.162, 2.401, 19.05], [6.97, 2.394, 17.994], [8.186, 0.594, 20.637], [5.465, 7.605, 20.829], [10.445, 5.606, 15.318], [3.055, 3.758, 18.021], [0.213, 7.607, 20.834], [4.35, 2.353, 21.116], [6.936, 7.598, 22.22], [2.204, 3.031, 16.25], [3.733, 5.738, 15.079], [1.686, 0.607, 22.224], [8.235, 5.842, 22.59], [9.601, 2.351, 21.119], [6.997, 5.412, 15.663], [5.789, 2.35, 22.644], [2.982, 9.358, 22.595], [1.815, 9.604, 18.276], [9.132, 4.051, 17.039], [7.838, 4.07, 18.597], [7.781, 7.364, 15.054], [3.137, 0.654, 18.569], [4.742, 3.849, 16.681], [4.246, 9.306, 18.961], [8.17, 0.623, 18.417], [2.937, 4.105, 20.631], [2.987, 5.857, 22.585], [2.984, 2.36, 22.593], [9.603, 5.851, 21.118], [9.081, 7.595, 16.939], [1.694, 1.979, 18.46], [3.784, 5.81, 18.404], [9.599, 9.354, 21.122], [6.935, 0.597, 22.222], [6.514, 7.682, 16.756], [5.793, 5.851, 22.641], [4.354, 5.854, 21.113], [9.194, 5.889, 18.993], [0.215, 4.102, 20.833], [7.167, 0.234, 16.715], [3.931, 7.957, 16.668], [1.691, 4.104, 22.219], [4.349, 9.354, 21.12], [5.788, 9.35, 22.648], [2.936, 0.611, 20.638], [8.769, 4.246, 14.839], [7.291, 2.496, 14.163], [5.975, 1.881, 15.94], [4.366, 0.67, 17.007], [1.094, 4.442, 18.015], [2.94, 3.706, 14.303], [2.721, 7.614, 14.715], [8.311, 6.105, 13.54], [9.35, 9.247, 19.006], [7.204, 5.641, 11.051]]}, "structure_after_r2SCAN": {"cell_angstrom": [10.5, 10.5, 28.0], "elements": "O O Si O O Si O O O O Si Si O Si O O Si Si Si O Si O O O Si Si O O O O Si Si O O O O Si O O O O O Si O Si Si O Si O O O O Si O O O O O O O O Si O Si Si Si O O Si O O O O O Hf O O O O O O Hf Hf Hf Hf O Hf Hf O O O O O O O Hf O Hf O O O O O O Hf O Hf Hf O O Hf O Hf O O O O O Hf Hf Hf O O Hf O O O Hf O O O Hf Hf O O Hf O O O O Hf Hf O O Ho O Ho O O Ho Ho O O O", "tags": "1001110011011110011100101001010001101000000101000011000101100111111101012112212121111221111122222121122112221122212211111111222211122122121122221111111111", "positions_angstrom": [[6.396, 7.535, 13.939], [4.109, 6.675, 7.479], [1.584, 4.051, 8.002], [8.608, 3.647, 12.319], [6.158, 9.481, 12.24], [0.573, 6.95, 11.656], [2.352, 7.379, 5.726], [8.678, 5.124, 7.619], [3.597, 1.865, 10.291], [8.253, 3.744, 9.564], [1.629, 8.667, 6.446], [5.486, 8.841, 13.576], [10.337, 1.991, 15.039], [2.2, 8.3, 9.582], [0.659, 7.701, 13.083], [1.655, 8.47, 8.072], [7.398, 9.168, 8.535], [0.4, 1.402, 13.606], [6.662, 10.36, 11.012], [1.791, 5.875, 11.841], [3.836, 0.393, 6.304], [2.869, 3.189, 7.534], [0.737, -0.19, 13.705], [0.127, 3.354, 7.838], [2.639, 5.437, 10.51], [7.943, 5.652, 6.255], [7.91, 9.407, 5.435], [0.887, 8.065, 10.528], [6.96, 10.434, 7.615], [9.624, 1.37, 12.591], [5.672, 6.67, 7.898], [6.789, 10.482, 5.994], [5.194, 10.15, 5.754], [3.003, 9.679, 9.91], [1.592, 2.34, 13.152], [5.534, 3.272, 6.66], [8.165, 2.039, 12.616], [0.074, 8.82, 5.958], [6.182, 8.06, 8.594], [6.534, 6.389, 6.567], [7.602, 4.289, 5.383], [2.514, 9.981, 6.052], [3.943, 3.288, 6.304], [5.445, 0.128, 10.007], [9.007, 8.393, 6.161], [0.18, 8.869, 14.127], [3.984, 0.674, 7.909], [2.973, 6.073, 6.473], [8.116, 2.613, 7.286], [3.692, 1.853, 5.55], [9.773, 6.066, 11.256], [1.714, 4.505, 9.557], [9.042, 3.619, 8.133], [3.614, 4.779, 5.65], [7.008, 1.477, 5.35], [3.801, 4.501, 11.06], [8.846, 6.849, 5.608], [3.035, 6.892, 9.843], [7.072, 8.849, 18.577], [8.65, 8.45, 7.759], [5.913, 5.393, 8.867], [3.954, 0.466, 9.526], [7.278, 1.257, 11.546], [8.547, 5.273, 11.978], [4.443, 2.985, 11.168], [6.782, 4.476, 9.916], [5.628, 9.839, 14.843], [5.86, 3.249, 10.39], [7.038, 2.917, 6.12], [7.759, 9.608, 10.049], [1.665, 5.462, 7.224], [4.55, 2.644, 12.724], [0.778, 5.316, 22.483], [1.136, 8.454, 15.394], [10.646, 5.306, 17.109], [8.418, 7.057, 20.474], [5.697, 0.062, 20.67], [10.146, 0.067, 17.062], [8.462, 1.806, 22.429], [1.419, 6.774, 17.532], [0.772, 1.816, 22.488], [0.329, 8.662, 17.271], [3.191, 7.218, 18.275], [7.973, 7.003, 18.389], [5.413, 5.335, 16.372], [0.77, 8.819, 22.49], [7.17, 3.557, 22.056], [5.738, 9.016, 16.964], [9.582, 1.879, 18.822], [9.14, 8.635, 14.464], [3.962, 8.353, 13.393], [6.877, 5.187, 18.236], [8.418, 3.555, 20.471], [8.462, 8.802, 22.435], [5.697, 3.562, 20.666], [1.92, 7.067, 22.06], [0.447, 0.064, 20.672], [0.457, 2.08, 17.02], [3.168, 7.073, 20.474], [4.372, 1.886, 18.899], [7.192, 1.88, 17.832], [8.418, 0.054, 20.476], [5.697, 7.065, 20.668], [10.805, 5.085, 15.186], [3.278, 3.232, 17.858], [0.445, 7.067, 20.674], [4.582, 1.813, 20.955], [7.168, 7.058, 22.059], [2.408, 2.527, 16.097], [3.918, 5.31, 14.928], [1.918, 0.067, 22.064], [8.467, 5.301, 22.429], [9.833, 1.811, 20.958], [7.195, 5.015, 15.453], [6.021, 1.81, 22.483], [3.213, 8.818, 22.434], [2.02, 9.068, 18.181], [9.336, 3.587, 16.862], [8.074, 3.548, 18.443], [7.952, 7.042, 14.947], [3.332, 0.136, 18.429], [4.947, 3.352, 16.47], [4.477, 8.78, 18.798], [8.392, 0.108, 18.247], [3.169, 3.565, 20.47], [3.218, 5.317, 22.424], [3.216, 1.82, 22.432], [9.835, 5.311, 20.957], [9.293, 7.07, 16.78], [1.907, 1.453, 18.262], [4.012, 5.298, 18.226], [9.831, 8.814, 20.961], [7.167, 0.057, 22.061], [6.685, 7.196, 16.641], [6.025, 5.311, 22.48], [4.585, 5.314, 20.952], [9.426, 5.369, 18.844], [0.447, 3.562, 20.672], [7.382, -0.284, 16.568], [4.103, 7.502, 16.488], [1.923, 3.564, 22.058], [4.581, 8.814, 20.959], [6.02, 8.81, 22.487], [3.168, 0.071, 20.477], [8.982, 3.905, 14.702], [7.54, 2.152, 14.113], [6.199, 1.39, 15.81], [4.601, 0.202, 16.92], [1.318, 3.923, 17.884], [3.138, 3.321, 14.225], [2.827, 7.138, 14.589], [8.639, 5.842, 13.479], [9.567, 8.719, 18.844], [7.202, 5.492, 11.127]]}, "notes_on_the_results": {"known_limit": "Where our DFT code holds a lanthanide's 4f shell in the core, it uses pslibrary's PAW files with an added f projector. That projector was set by agreement with VASP, so a repeat in VASP isn't wholly independent. "}, "run_times": ["melt and quench of 2 cells with the learned potential PET-MAD, 64 runs (154 atoms): 1,901 to 5,498 s each on 4 vCPUs (AMD EPYC, Intel Xeon).", "r²SCAN relaxation in our DFT code, 128 runs (154 atoms): 103 to 530 s each on 16 vCPUs (AMD EPYC, Intel Xeon).", "HSE06 single point in our DFT code, 4 runs (154 atoms): 610 to 1,066 s each on 16 vCPUs (AMD EPYC, Intel Xeon)."]}